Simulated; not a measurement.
{"formula": "K2Th(BO3)2", "space_group": "R-3m", "property": "electric field gradients and quadrupole couplings", "method": {"name": "r²SCAN", "program": "dft", "known_error": "In our tests on 74 crystals, 83 quadrupole couplings of various elements lay typically 10% from the measured ones, and within 25% four times in five, though small ones can be far off."}, "notes": ["The gradients are for atoms at rest. Vzz is the tensor's principal value of largest size. A coupling is the size of eQVzz/h, for the isotope's tabulated quadrupole moment Q (Stone, IAEA, INDC(NDS)-0833, 2021).", "Spin–orbit coupling is left out, which can move the gradients at and beside Th. In our tests it moved some heavy elements' by next to nothing, and Bi's in Bi₂Se₃ by over half.", "We haven't compared a gradient at Th with measurement, so the known error doesn't cover it.", "The remaining notes are on the crystal's structure and ground state.", "The gap in r²SCAN is typically 20 to 30% too narrow, by our tests."], "caution": "Some of these results are doubtful; see the notes after them.", "values": {"sites": {"K": {"Vzz_1e21_V_per_m2": 1.76, "asymmetry": 0.0, "isotope": "39K", "quadrupole_coupling_size_MHz": 2.57, "highest_NQR_line_MHz": 1.29}, "Th": {"Vzz_1e21_V_per_m2": -18.3, "asymmetry": 0.0, "isotope": "229Th", "quadrupole_coupling_size_MHz": 1376, "highest_NQR_line_MHz": 413}, "B": {"Vzz_1e21_V_per_m2": 2.67, "asymmetry": 0.0, "Vzz_axis": "along c", "isotope": "11B", "quadrupole_coupling_size_MHz": 2.62, "highest_NQR_line_MHz": 1.31}, "O": {"Vzz_1e21_V_per_m2": -5.44, "asymmetry": 0.83, "isotope": "17O", "quadrupole_coupling_size_MHz": 3.37, "highest_NQR_line_MHz": 0.917}}}, "structure": {"cell": {"a": 5.514, "c": 18.418}, "sites": [["K", "6c", 0, 0, 0.2062], ["Th", "3a", 0, 0, 0], ["B", "6c", 0, 0, 0.4116], ["O", "18h", 0.1444, 0.8556, 0.5889]], "relaxed_in": "r²SCAN", "starting_structure": "a calculated one from the Alexandria database"}, "ground_state": {"method": "r²SCAN", "program": "dft", "energy_above_hull_meV_per_atom": 34, "magnetic_order": "none"}, "notes_on_the_results": {"notes": ["By Löwdin's projections, B's p orbital along the axis of Vzz holds 0.55 electrons, and the two across it 0.64 each on average. These counts move charge from anions to cations, so they compare only between sites with like neighbours, and to about 0.03 electron. In our tests an imbalance of under 0.2 electron followed the gradient poorly.", "Where the asymmetry is near 1, Vzz's sign and axis say little."]}, "run_times": {"this_property": ["r²SCAN single point with electric field gradients (11 atoms, 245 k-points): 6 s on 4 vCPUs (Intel Xeon).", "r²SCAN single point (11 atoms, 245 k-points): 10 s on 4 vCPUs (Intel Xeon).", "Together these used 64 vCPU-seconds."]}}